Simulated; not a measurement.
{"formula": "KCmTe4", "space_group": "P4/nbm", "property": "relaxed structure and formation energy", "method": {"name": "r²SCAN+rVV10", "program": "dft", "known_error": "On compounds of Pa to Cm in our tests, with or without rVV10, it missed over 50 measured formation enthalpies by 0.07 to 0.08 eV per atom and 147 volumes by 2.2% on average."}, "notes": ["DFT took every step of the relaxation. No distortion of lower symmetry was looked for, except any that an order of spins or orbitals brings, so the crystal may be unstable against one.", "The values with spin–orbit coupling rest on a further run, with no atom moved and the spins started along c. All the others leave it out. With Pa to Cm we haven't tested the coupling's effect on the formation energy against measurement, and it can differ much between functionals and between programs.", "The hull is built from a list of measured and predicted phases of these elements, in the same method. Most of those were relaxed by a learned potential and then loosely by DFT, which in a few left the potential's cell as it was.", "In our tests the cohesive energies of Th to Cm missed by up to 1 eV per atom.", "The density takes Cm's mass number as 247.", "Our list of phases has no other structure of this formula, so none was compared.", "Nearly all the compounds of Cm from which the hull is built are copies of like elements' compounds, so a missing competing phase is likelier than usual.", "Curium has no stable isotope, so this crystal is radioactive.", "Its gap is called direct or indirect in the zone of the magnetic cell, which is twice as large as the crystal's primitive cell and folds its bands.", "Without spin–orbit coupling, a narrow gap in r²SCAN+rVV10 of a compound of Sb, Te, Hg or Tl can be too wide as well as too narrow.", "r²SCAN+rVV10 can choose the wrong magnetic order, or give one to a crystal that really has none."], "caution": "Some of these results are doubtful; see the notes after them.", "values": {"formation_energy_eV_per_atom": -1.063, "energy_above_hull_meV_per_atom": 0, "cohesive_energy_eV_per_atom": 3.58, "band_gap_eV": 0.53, "gap_is_direct": false, "least_direct_gap_eV": 0.71, "density_g_per_cm3": 6.46, "volume_Å3_per_atom": 34.11, "magnetic_order": "antiferromagnetic", "kind_of_order_is_decided_in_this_method": true, "net_moment_μB_per_formula_unit": 0.0, "formation_energy_with_spin_orbit_eV_per_atom": -1.045, "band_gap_with_spin_orbit_eV": 0.44, "dimensions_of_bonding": 3, "is_polar": false, "nearest_neighbours_Å": {"Te–Te": 2.8, "Cm–Te": 3.24, "K–Te": 3.61}, "neighbours": {"K": "8 Te at 3.61 Å", "Cm": "8 Te at 3.24 Å [CmTe₈ square antiprism]", "Te": "1 Te at 2.80 Å, 2 Cm at 3.24 Å and 2 K at 3.61 Å"}, "lowest_mixture_of_other_formulas": [{"formula": "KCm3Te8", "space_group": "P2_1/c", "share_of_atoms": 0.667, "formation_energy_eV_per_atom": -1.224, "structure_is_by_analogy": true}, {"formula": "K2Te5", "space_group": "C2/m", "share_of_atoms": 0.194, "formation_energy_eV_per_atom": -0.619, "structure_is_by_analogy": true}, {"formula": "K2Te3", "space_group": "Pnma", "share_of_atoms": 0.139, "formation_energy_eV_per_atom": -0.858, "structure_is_from": "the Materials Project"}], "energy_above_that_mixture_meV_per_atom": -7}, "structure": {"origin_choice": 2, "cell": {"a": 6.876, "c": 8.656}, "sites": [["K", "2a", 0.25, 0.25, 0], ["Cm", "2b", 0.25, 0.25, 0.5], ["Te", "8m", 0.1062, 0.8938, 0.2837]], "relaxed_in": "r²SCAN+rVV10", "before_relaxation": {"source": "a guess, made by putting other elements into another crystal's structure, with its cell estimated from like compounds, by learned potentials and a fit to DFT's volumes", "space_group": "P4/nbm", "origin_choice": 2, "cell": {"a": 6.909, "c": 8.932}, "sites": [["K", "2a", 0.25, 0.25, 0], ["Cm", "2b", 0.25, 0.25, 0.5], ["Te", "8m", 0.1047, 0.8953, 0.2905]]}}, "notes_on_the_results": {"notes": ["Through its 8 Te, Cm shares edges with 4 Cm. That count leaves out K.", "The formation energy is relative to bcc K, antiferromagnetic distorted double hcp Cm and trigonal Te.", "The relaxed crystal is itself among the listed phases, one built by analogy with a form of KGdTe₄.", "Spin–orbit coupling changes the gap by at most a third, and on average narrows the direct gaps by under a third of the least one, so the bands are taken not to be inverted by it. Its band edges weren't searched for again with spin–orbit coupling, so its gap with that may be too wide."]}, "run_times": {"relaxation_and_ground_state": ["r²SCAN+rVV10 single point, 4 runs (12 atoms, spin-polarised): from 64 s to 1.7 min (both of those: 54 k-points, light settings) on 4 vCPUs (Intel Xeon), summing to 5.5 min.", "r²SCAN+rVV10 single point, 9 runs (spin-polarised): from 23 s (12 atoms, 96 k-points) to 68 s (24 atoms, 4×4×4 k-mesh) on 16 vCPUs (Intel Xeon), summing to 7.4 min.", "r²SCAN+rVV10 relaxation (12 atoms, 54 k-points, spin-polarised, 9 steps): 1.7 min on 16 vCPUs (Intel Xeon).", "r²SCAN+rVV10 single point with band energies, 3 runs (24 atoms, spin-polarised): from 81 s (4×4×4 k-mesh, bands at 15 k-points) to 1.7 min (4×4×4 k-mesh, bands at 30 k-points) on 16 vCPUs (Intel Xeon), summing to 4.5 min.", "r²SCAN+rVV10+SOC single point with band energies (24 atoms, 16 k-points, bands at 12 k-points): 9.2 min on 16 vCPUs (Intel Xeon).", "Together these used 6.4 vCPU-hours."]}}